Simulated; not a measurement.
{"formula": "Ga7AlP8", "space_group": "F-43m", "property": "point defect", "of": {"defect": "Mg on Ga's site", "site": ["Ga", "24g", 0.0001, 0.25, 0.25]}, "method": {"name": "r²SCAN supercell at one k-point, searched from several starting structures in PBEsol, corrected for its size, and set against HSE06's band edges", "program": "VASP 6.6.1, with our DFT code for the band edges and the permittivity, and pydefect 0.10.1 for the correction", "known_error": "Twenty-four acceptors' levels were 0.26 eV from measured ones on average, and mostly too deep; formation energies were 0.5 eV off for Schottky and Frenkel pairs, nearly all in halides, and a like calculation of neutral oxygen vacancies was 0.8 eV off."}, "notes": ["Only the nearest neighbours are listed, so longer bonds may be left out.", "The remaining notes are on the crystal's structure and ground state.", "The gap in r²SCAN is typically 20 to 30% too narrow, by our tests."], "caution": "Some of these results are doubtful; see the notes after them.", "values": {"host_band_gap_eV": 2.27, "stable_charges": [0, -1], "transition_levels": [{"charges": "0/-1", "above_valence_band_eV": 0.07, "below_conduction_band_eV": 2.2, "kind": "shallow acceptor"}], "formation_energy_with_fermi_level_at_valence_band_top_eV": {"0": 1.5, "-1": 1.57}, "formation_energy_with_fermi_level_in_mid_gap_eV": 0.43, "growth_for_these_energies": {"favours_the_defect": "most", "chemical_potentials_from_elements_at_0_K_eV": {"Mg": -1.25, "Ga": -0.86}, "in_equilibrium_with": ["solid AlP from the Materials Project", "solid Mg₃P₂ from the Materials Project", "solid MgP₄ from the Materials Project"]}}, "structure": {"cell": {"a": 10.912}, "sites": [["Ga", "4a", 0, 0, 0], ["Ga", "24g", 0.0001, 0.25, 0.25], ["Al", "4b", 0.5, 0.5, 0.5], ["P", "16e", 0.375, 0.375, 0.375], ["P", "16e", 0.875, 0.875, 0.875]], "relaxed_in": "r²SCAN", "starting_structure": "an ordered model of a disordered alloy, made by putting other elements into a structure from the Materials Project or the Crystallography Open Database and relaxing it with the learned potential PET-OMat"}, "ground_state": {"method": "r²SCAN", "program": "our DFT code", "energy_above_hull_meV_per_atom": 2, "magnetic_order": "none"}, "notes_on_the_results": {"notes": ["Charges from +1 to −1 were calculated, in a supercell of 64 atoms whose images lie 10.9 Å apart. There, at one mean-value k-point, away from Γ, VASP relaxed eight defect structures with PBEsol, and then, with r²SCAN, the best at each charge that the defect held. A relaxation stops, often at its first step in the second functional, once it is predicted to gain under 4 meV more in the first or 8 meV in the second, and that gain is counted. One that runs out of steps may have up to 50 meV left. The size correction (after Kumagai and Oba) uses a static permittivity of 11.2. Of two sites it is on the one that is lowest at a charge of −1, by 0.03 eV in PBEsol. Its other charges were started only there, and on another site its levels may differ.", "Aligned by the mean electrostatic potential, HSE06's valence-band top lies 0.26 eV below r²SCAN's, and its conduction-band bottom 0.14 eV above r²SCAN's, whose gap is 1.87 eV with the supercell's settings. Unless it is said below, a deep level stays put while those edges move, so its depth changes by that edge's shift.", "The level (0/−1) is shallow: no deeper state of its hole was found by a search that began in PBEsol, and a hydrogen-like model with a calculated band mass of 0.61 free-electron masses binds it by roughly 0.066 eV.", "At a charge of −1, it has 4 P at 2.45 Å, where Ga had 4 P at 2.36 Å.", "These energies put the crystal 2 meV per atom above its competing phases of other formulas, which is within the functional's error, so it is taken as level with them, which narrows the chemical potentials' range or fixes them.", "With the Fermi level at the valence-band top, the formation energy is 2.59 eV at a charge of +1. By these runs that charge is never stable, and in a larger cell the defect may not keep it.", "With the Fermi level less than 0.70 eV below the conduction-band bottom its energy is below zero, so it would form until it had pushed the Fermi level back."]}, "run_times": {"this_property": ["Our DFT code, r²SCAN single point (16 atoms, 3×3×3 k-mesh): 6 s on 4 vCPUs (AMD EPYC).", "Our DFT code, HSE06 single point with band energies (16 atoms, 3×3×3 k-mesh, bands at 2 k-points): 29 s on 16 vCPUs (AMD EPYC).", "Our DFT code, r²SCAN single point with band energies (16 atoms, 4×4×4 k-mesh, bands at 4 k-points): 12 s on 4 vCPUs (AMD EPYC).", "Our DFT code, r²SCAN DFPT Γ-point phonons, permittivity and Born charges with their ground state (16 atoms, 4×4×4 k-mesh, 4×4×4 k-mesh for the density and further k-points of its own for the field's response): 49 s on 16 vCPUs (AMD EPYC).", "pydefect, finite-size charge corrections, 7 runs: 2 s each on 4 vCPUs, summing to 14 s.", "Its runs, timed or not, include those on the perfect crystal, and any on an element, but not those behind its hull of competing phases."]}}